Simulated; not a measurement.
{"material": "amorphous Si₇₇Zr₁₅B₈ oxynitride with 55% N", "family": "silicate glasses and oxynitrides", "design": {"base": "Si", "second": "B", "second_percent": 8, "third": "Zr", "third_percent": 15, "fourth": null, "fourth_percent": 0, "nitrogen": 55}, "nominal_atomic_percent": {"B": 3.15, "N": 33.32, "O": 27.26, "Si": 30.35, "Zr": 5.91}, "method": "One cell of this glass, which learned potentials quenched from the melt and DFT then relaxed. One cell's values scatter about the glass's. Springs kept the hot anions from pairing. So fast a quench leaves more disorder than a real glass has, and the composition may really crystallise or unmix. VASP then calculated the cells in r²SCAN+rVV10 at one k-point, without spin. A cell counts as relaxed if no force is over 0.15 eV/Å. A learned potential proposes how the ions follow a strain or a field, and directions in which it slides are pinned. That can leave one cell's modulus a fifth too high. The moduli are Voigt's averages, an upper bound. Neighbours are counted within 1.32 times the cation's usual distance to its three nearest anions, and their means are over the cations. The mean bond length averages each kind of bond's median. The formation energy is from the elements' crystals and molecules, whose runs had their own cutoff and k-meshes, with no correction. The electrons' responses are plain r²SCAN's. The spectrum is of independent electrons on a finer mesh, with the empty bands raised by HSE06's shift. Tauc's line is fitted where α is 30,000 to 200,000 per cm, and no gap is given where it ends well below the cells' lowest transitions. The index is at 633 nm, from ε∞ in a finite field, with that spectrum's dispersion.", "check_against_measurements": {"summary": "Against measurements on dense films and bulk glasses of oxides and oxynitrides, this method's mean error, and its root-mean-square error in a change, were: density 1% low and 5% (45 cases); Young's modulus 18% low and 21% (29 cases); index 1% high and 3% (34 cases); dielectric constant κ 3% low and 37% (76 cases); Tauc gap 13% low and 23% (31 cases, and 1 with no value). Over amorphous materials of all sorts, they were 1% high and 2% for 50 bond lengths, and 1% high and 13% for 53 coordination numbers. No formation energy or thermal conductivity was compared.", "properties": {"density": {"bar": "met", "least_change_taken_as_resolved": "12%"}, "Young's modulus": {"bar": "missed, with an error in a change of 21% (23% among films), against a bar of 11% and 64% for predicting no change", "least_change_taken_as_resolved": "26%"}, "refractive index": {"bar": "missed, with an error in a change of 4.1% among films, against a bar of 3.5% and 19% for predicting no change", "least_change_taken_as_resolved": "7%"}, "dielectric constant κ": {"bar": "missed, with an error in a change of 37% (45% among films), against a bar of 15% and 90% for predicting no change", "least_change_taken_as_resolved": "45%"}, "Tauc gap": {"bar": "missed, with an error in a change of 23%, against a bar of 9% and 39% for predicting no change", "least_change_taken_as_resolved": "26%"}, "mean bond length": {"bar": "missed, with an error in a change of 2.7% among films, against a bar of 2% and 22% for predicting no change", "least_change_taken_as_resolved": "4%"}, "mean coordination number": {"bar": "missed, with an error in a change of 13% (15% among films), against a bar of 10% and 69% for predicting no change", "least_change_taken_as_resolved": "17%"}}}, "caution": "Some of these results are doubtful; see the notes after them.", "atoms_in_the_cell": {"B": 3, "N": 33, "O": 27, "Si": 30, "Zr": 6}, "density_g_per_cm3": 3.264, "youngs_modulus_gpa": 144.481, "mean_coordination": 4.231, "mean_bond_length_angstrom": 1.79, "formation_energy_ev_per_atom": -1.895, "static_dielectric_constant": 9.872, "refractive_index": 1.947, "tauc_gap_ev": 3.835, "bulk_modulus_gpa": 131.804, "shear_modulus_gpa": 54.84, "electronic_dielectric_constant": 3.666, "hse06_gap_between_levels_at_gamma_ev": 3.216, "failures": [], "structure_from_the_learned_potential": {"cubic_cell_side_angstrom": 10.57, "positions_angstrom": {"B": [[8.212, 3.347, 8.576], [4.185, 9.114, 0.623], [7.263, 8.932, 3.697]], "N": [[5.363, 8.172, 6.93], [4.294, 1.403, 0.844], [10.548, 5.094, 5.49], [5.02, 3.019, 6.185], [9.859, 9.966, 9.936], [8.561, 6.722, 6.33], [6.963, 7.695, 3.03], [2.923, 9.623, 1.062], [6.181, 2.23, 3.721], [2.798, 3.344, 10.075], [9.054, 7.085, 9.155], [7.376, 8.814, 5.065], [9.827, 7.325, 3.864], [2.888, 6.07, 10.137], [9.782, 2.528, 5.993], [8.535, 4.407, 7.639], [6.712, 6.347, 8.793], [3.056, 7.288, 7.393], [3.509, 9.633, 6.069], [8.198, 1.917, 8.226], [6.026, 0.433, 6.015], [5.339, 2.397, 9.101], [5.523, 5.094, 3.433], [5.434, 4.07, 0.686], [1.624, 1.656, 1.476], [1.47, 7.346, 1.929], [3.294, 5.439, 2.349], [1.445, 5.178, 7.813], [3.092, 5.098, 5.345], [0.323, 9.722, 2.31], [7.87, 4.478, 4.766], [4.067, 4.545, 7.988], [1.948, 0.414, 9.663]], "O": [[9.698, 7.915, 0.923], [4.502, 8.572, 10.029], [1.549, 0.61, 5.592], [9.45, 1.188, 1.658], [0.961, 7.926, 8.994], [5.614, 5.735, 6.117], [7.375, 10.117, 2.886], [4.57, 10.531, 8.288], [1.732, 3.098, 5.684], [0.602, 7.496, 6.41], [5.204, 9.28, 1.621], [7.188, 9.795, 7.842], [7.723, 5.761, 0.722], [2.512, 9.474, 3.648], [3.961, 1.069, 4.325], [4.034, 7.324, 4.509], [7.576, 3.617, 2.096], [8.944, 0.098, 6.19], [7.213, 8.281, 0.34], [7.852, 3.569, 9.906], [0.189, 0.862, 7.874], [3.045, 2.01, 7.575], [0.334, 1.747, 3.706], [0.136, 2.361, 10.055], [7.11, 0.606, 0.455], [5.291, 6.691, 1.11], [1.041, 4.582, 1.025]], "Si": [[2.69, 4.794, 9.026], [0.321, 0.924, 2.337], [4.462, 4.665, 6.301], [10.039, 6.765, 5.43], [3.903, 7.895, 6.075], [2.742, 0.675, 0.588], [10.133, 8.237, 9.767], [0.652, 2.026, 5.23], [0.289, 0.778, 9.537], [2.143, 5.899, 1.123], [4.901, 5.248, 1.801], [4.428, 2.837, 7.789], [9.331, 1.369, 7.111], [7.479, 10.0, 6.21], [1.34, 3.059, 0.426], [1.914, 8.989, 2.211], [6.857, 3.825, 3.6], [7.655, 6.878, 10.101], [5.086, 9.838, 6.911], [7.203, 4.221, 0.637], [5.334, 1.732, 5.105], [10.437, 7.768, 2.444], [1.44, 6.955, 7.719], [4.449, 2.861, 10.492], [9.108, 4.155, 5.921], [1.523, 4.66, 6.087], [6.197, 7.924, 1.617], [8.212, 6.133, 7.87], [3.85, 5.745, 3.965], [2.872, 10.517, 4.785]], "Zr": [[6.613, 0.765, 9.04], [5.932, 0.88, 2.108], [4.708, 7.016, 8.74], [2.45, 0.227, 7.717], [7.011, 6.617, 4.929], [8.791, 9.979, 1.177]]}}, "structure_relaxed_by_dft": {"cubic_cell_side_angstrom": 10.562, "positions_angstrom": {"B": [[8.213, 3.341, 8.575], [4.194, 9.1, 0.613], [7.279, 8.911, 3.683]], "N": [[5.39, 8.103, 6.866], [4.31, 1.379, 0.82], [10.513, 5.094, 5.478], [4.981, 3.004, 6.169], [9.83, 9.975, 9.897], [8.537, 6.744, 6.336], [6.918, 7.678, 3.051], [2.935, 9.601, 1.058], [6.165, 2.248, 3.699], [2.8, 3.331, 10.065], [9.038, 7.082, 9.155], [7.434, 8.834, 5.044], [9.806, 7.332, 3.857], [2.884, 6.054, 10.121], [9.751, 2.509, 5.97], [8.541, 4.399, 7.636], [6.7, 6.336, 8.786], [3.039, 7.321, 7.396], [3.568, 9.636, 6.06], [8.197, 1.907, 8.236], [6.038, 0.439, 5.949], [5.353, 2.4, 9.092], [5.49, 5.08, 3.429], [5.432, 4.074, 0.675], [1.646, 1.657, 1.468], [1.466, 7.344, 1.917], [3.278, 5.436, 2.334], [1.433, 5.19, 7.807], [3.045, 5.084, 5.326], [0.34, 9.734, 2.289], [7.834, 4.5, 4.784], [4.04, 4.531, 7.976], [1.946, 0.391, 9.656]], "O": [[9.691, 7.925, 0.916], [4.523, 8.551, 10.012], [1.562, 0.591, 5.606], [9.46, 1.216, 1.688], [0.95, 7.921, 9.001], [5.563, 5.702, 6.102], [7.39, 10.086, 2.857], [4.59, 10.508, 8.286], [1.706, 3.084, 5.774], [0.593, 7.489, 6.403], [5.216, 9.283, 1.615], [7.051, 9.805, 7.767], [7.709, 5.771, 0.727], [2.5, 9.451, 3.662], [3.953, 1.062, 4.296], [4.003, 7.309, 4.5], [7.575, 3.643, 2.105], [8.991, 0.055, 6.267], [7.21, 8.283, 0.346], [7.863, 3.569, 9.911], [0.22, 0.897, 7.868], [3.052, 1.979, 7.614], [0.403, 1.761, 3.716], [0.141, 2.363, 10.051], [7.124, 0.633, 0.476], [5.276, 6.692, 1.104], [1.036, 4.578, 1.005]], "Si": [[2.662, 4.775, 9.015], [0.354, 0.939, 2.347], [4.41, 4.642, 6.286], [10.009, 6.769, 5.425], [3.896, 7.903, 6.068], [2.754, 0.663, 0.574], [10.106, 8.248, 9.751], [0.661, 2.008, 5.257], [0.296, 0.78, 9.527], [2.132, 5.896, 1.114], [4.884, 5.245, 1.793], [4.425, 2.826, 7.784], [9.341, 1.377, 7.131], [7.501, 10.041, 6.153], [1.348, 3.05, 0.427], [1.923, 8.985, 2.209], [6.846, 3.842, 3.605], [7.637, 6.878, 10.096], [5.204, 9.797, 6.944], [7.202, 4.225, 0.638], [5.321, 1.733, 5.076], [10.429, 7.745, 2.433], [1.431, 6.963, 7.719], [4.45, 2.85, 10.486], [9.084, 4.143, 5.905], [1.49, 4.665, 6.088], [6.193, 7.916, 1.618], [8.212, 6.122, 7.867], [3.829, 5.729, 3.954], [2.887, 10.494, 4.791]], "Zr": [[6.604, 0.786, 9.073], [5.927, 0.871, 2.119], [4.689, 6.982, 8.741], [2.485, 0.187, 7.716], [6.942, 6.676, 4.988], [8.816, 10.004, 1.192]]}}, "notes_on_the_results": {"known_limit": "Over the 6 cells of amorphous Si₇₇Zr₁₅B₈ oxynitride with 55% N, 2 of the 18 B atoms have only two neighbours. The learned potential's fast quench often leaves such atoms, so boron's coordination here, and the properties that depend on it, needn't be a real glass's."}, "run_times": ["melt and quench on the learned potential PET-MAD-S 1.6 (with VASP's single points, to correct its pressure), 6 runs (99 atoms): 5,395 to 7,620 s each on 4 vCPUs (AMD EPYC).", "r²SCAN+rVV10 relaxation in VASP, 6 runs (99 atoms): 202 to 501 s each on 16 vCPUs (AMD EPYC).", "r²SCAN response to a field in VASP, 4 runs (99 atoms): 1,159 to 1,798 s each on 16 vCPUs (AMD EPYC).", "r²SCAN+rVV10 force constants in VASP, 4 runs (99 atoms): 342 to 737 s each on 16 vCPUs (AMD EPYC, Intel Xeon).", "r²SCAN+rVV10 elastic constants in VASP, 5 runs (99 atoms): 531 to 1,674 s each on 16 vCPUs (AMD EPYC).", "HSE06 levels in VASP, 4 runs (99 atoms): 86 to 184 s each on 16 vCPUs (AMD EPYC).", "r²SCAN optical spectrum in VASP, 4 runs (99 atoms): 532 to 585 s each on 16 vCPUs (AMD EPYC).", "r²SCAN+rVV10 elastic constants in VASP, with no result: 894 s on 16 vCPUs (AMD EPYC)."]}